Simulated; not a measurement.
{"formula": "NaBiCrMoO8", "space_group": "I-4", "property": "Bader charges", "method": {"name": "r²SCAN, with Bader's analysis of the density", "program": "our DFT code", "known_error": "In our tests on over 100 crystals, our DFT code's and VASP's mean charges of an element differed by 0.01 e in the median, and by about 0.3 e at most, in perchlorates, where our DFT code's match a calculation with all the electrons."}, "notes": ["Sites are numbered by element in the order of the structure's list, and are given only where an element's atoms differ by 0.05 e or more.", "A Bader charge is not an oxidation state: in a salt it's usually smaller, and in an alloy it also counts how the atoms share the space.", "Our own script averages the atoms' charges, and gives any maximum of the density on a bond between two like atoms of a non-metal or metalloid to those atoms.", "The values leave out spin–orbit coupling.", "The remaining notes are on the crystal's structure and ground state.", "With spin–orbit coupling a gap in r²SCAN is usually too narrow, so it needn't be nearer the real one than the gap without."], "structure": {"cell": {"a": 5.158, "c": 11.635}, "sites": [["Na", "2a", 0, 0, 0], ["Bi", "2c", 0, 0.5, 0.25], ["Cr", "2d", 0, 0.5, 0.75], ["Mo", "2b", 0, 0, 0.5], ["O", "8g", 0.1343, 0.2536, 0.416], ["O", "8g", 0.1421, 0.7273, 0.8274]], "relaxed_in": "r²SCAN", "starting_structure": "a calculated one from the Open Quantum Materials Database"}, "values": {"mean_charges_e": {"Na": 0.91, "Bi": 2.17, "Cr": 2.21, "Mo": 2.75, "O": -1.0}, "charges_of_unlike_sites_e": {"O1": -1.06, "O2": -0.95}, "mean_basin_volumes_Å3": {"Na": 8.3, "Bi": 16.4, "Cr": 6.7, "Mo": 9.9, "O": 14.2}}, "ground_state": {"method": "r²SCAN", "program": "our DFT code", "energy_above_hull_meV_per_atom": 6, "magnetic_order": "none"}, "repeats": [{"of": "Bader's analysis", "report": ["The program critic2 divided VASP's r²SCAN density of our DFT code's structure among the atoms by Bader's method.", "Bader charges, in e, as each element's mean: Na +0.90, Bi +2.17, Cr +2.18, Mo +2.72 and O −1.00.", "Where an element's atoms differ, their charges by site are: O1 −1.05 and O2 −0.94."]}], "notes_on_the_results": {"notes": ["The remaining notes are on the crystal's structure and ground state.", "Without spin–orbit coupling, a wide gap in r²SCAN of an oxide of Bi is typically within about 10% of the measured edge of absorption."]}, "run_times": {"this_property": ["Our DFT code, r²SCAN single point with Bader charges (12 atoms, 245 k-points): 18 s on 4 vCPUs (Intel Xeon)."]}}